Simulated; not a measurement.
{"material": "amorphous Ti₀.₆Ga₀.₄O₁.₁N₀.₄₇ on GaN", "family": "amorphous insulators on GaN and silicon carbide", "design": {"channel": "GaN", "host": "Ti", "guest": "Ga", "share": 0.4, "nitrogen": 0.3}, "what": "band alignment of amorphous Ti₀.₆Ga₀.₄O₁.₁N₀.₄₇ on GaN(0001)", "method": "The line-up is the mean of 10 stacks in r²SCAN, and the insulator's edges are the median of 6 vibrating cells in dielectric-dependent PBE0. All were quenched with the learned potential PET-MAD. The channel's edges are HSE06's, with spin–orbit coupling. The code is our DFT code, but for the channel's lattice and spin–orbit shift and the permittivity, which are VASP's. The interfaces are abrupt, with no interlayer. A stack has a gap if r²SCAN gives it over 0.3 eV at its one k-point. The others are averaged in, and the barriers are unsound if they are the majority. The optical permittivity is from r²SCAN in VASP.", "check_against_measurements": {"summary": "Barriers for holes were compared with 18 photoemission values from three groups, mostly of simple oxides on GaN. A change of insulator within one group's values was 0.63 eV off, against 1.03 eV for predicting no change, but among the metal oxides alone it was hardly better than predicting no change. Barriers for electrons failed the same check (1.6 eV off, no better than no change), and oxynitrides, the interface's own dipole and the other properties are unchecked.", "properties": {"barrier for holes": {"bar": "missed, with an error in a change of 0.63 eV, where 0.5 was allowed and predicting no change gives 1.03", "least_change_taken_as_resolved": "0.65 eV"}}, "failed": {"barrier for electrons": "an error in a change of 1.63 eV, against a bar of 0.50 and 1.60 for predicting no change"}}, "known_limit": "Against 12 measured cases on GaN and SiC, ten of this method's conduction edges were within about 0.8 eV, as often high as low. MgO's was about 3 eV too low, and that of an oxide of Al and Ti 1.5 eV too high. So a change in the barrier for electrons between insulators was no better than predicting none.", "caveats": ["By our own rule, a cell is partly crystallised if its cations' strongest Bragg peak is over half a perfect crystal's. Glassy ones have 0.15 to 0.4 of it, and some lie between.", "The hybrid's gaps of these glasses can miss those of real films by about 2 eV either way. Silica's is 9.9 eV against a measured 8.9 (Afanas'ev and Stesmans, 2000), and MgO's barriers on GaN are 2.3 eV for holes and 0.1 for electrons, against a measured 1.2 and 2.8 (Supardan and colleagues, 2019)."], "against_photoemission": "This very pair wasn't compared. In the check's TiO₂ on GaN, the insulator's conduction edge over the channel's valence edge is 0.53 eV above one group's measured value, and the barrier for holes is 0.34 eV above one group's measured value. Nitrogen moves the valence edge, and this design may miss by another amount.", "percent_of_stacks_with_a_gap": 90.0, "channel_gap_ev": 3.154, "values": {"electron_barrier_ev": 0.505, "hole_barrier_ev": -0.02, "insulator_gap_ev": 3.64, "density_g_cm3": 4.116, "optical_permittivity": 5.258}, "standard_errors_of_sampling": {"electron_barrier_ev": 0.106, "hole_barrier_ev": 0.107, "insulator_gap_ev": 0.078, "density_g_cm3": 0.039, "optical_permittivity": 0.087}, "partly_crystallised_but_counted_with_the_rest": {"stacks": "0 of 10", "cells_of_the_glass": "0 of 6"}, "definitions": "The barrier for holes is the channel's valence edge less the insulator's, and that for electrons is the insulator's conduction edge less the channel's. By our own rule, the glass's valence edge passes over one filled level for every 20 anions, which in oxides usually puts it 0.2 to 0.7 eV under the highest, and with nitrogen can put it further. Its conduction edge passes over up to as many empty levels that are spread over fewer than ten atoms.", "run_times": ["r²SCAN and HSE06 on the channel's crystal in our DFT code (4 atoms): 11 s on 16 vCPUs (Intel Xeon).", "melt, quench and vibrations of the glass with PET-MAD, 6 runs (115 atoms): 1,394 to 2,117 s each on 4 vCPUs (AMD EPYC, Intel Xeon).", "r²SCAN relaxation of the glass in our DFT code, 6 runs (115 atoms): 445 to 1,252 s each on 16 vCPUs (AMD EPYC, Intel Xeon).", "levels of the glass in our DFT code, once with HSE06 and twice with dielectric-dependent PBE0, 6 runs (115 atoms): 505 to 1,079 s each on 16 vCPUs (AMD EPYC, Intel Xeon).", "melt and quench of the insulator on the channel with PET-MAD, 10 runs (299 atoms): 1,449 to 1,948 s each on 16 vCPUs (AMD EPYC).", "r²SCAN relaxation of the stack in our DFT code, 10 runs (389 atoms): 359 to 1,301 s each on 16 vCPUs (AMD EPYC, Intel Xeon)."]}